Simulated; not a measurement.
{"series": "Al(N(CH3)2)2(CH3O)*, on the clean faces of conductors", "what_changes": "the face", "about": "These values are gathered from the members' own records, and the series may have further members that aren't given here. A pair of members is compared in the methods that have both. The methods disagree on it if two put it in opposite orders, each by more than any stated margin, and it's otherwise too close to tell if one is within that margin. Signs are counted likewise. A percentage is null where the mean size is within the margin. Agreement between methods doesn't show that they're right.", "quantities": [{"quantity": "the energy of Al(N(CH3)2)2(CH3O)(g) → Al(N(CH3)2)2(CH3O)*, in eV", "methods_and_checks": ["Plane-wave PAW DFT. rev-vdW-DF2 made the structures and vibrations, from starts that learned potentials proposed, and r²SCAN+rVV10, optB88-vdW and RPBE are single points on those structures. optB88-vdW is close kin to rev-vdW-DF2, so their agreement shows little, and RPBE has no dispersion, so it binds large fragments too weakly. A star marks what is adsorbed. Each fragment is alone in its cell on a clean face, where a film that grows is crowded and rough. Energies are electronic, with no zero-point energy unless they say so. Against 9 binding energies of H, O and small molecules on Ru, Rh and Ir, derived from measurements, the mean absolute error was 0.33 eV (29% of the mean size) in rev-vdW-DF2, 0.49 (43%) in r²SCAN+rVV10, 0.33 (29%) in optB88-vdW and 0.29 (25%) in RPBE. In rev-vdW-DF2, all of them were too strong. RPBE's error is mostly that of NH₃ and two alkanes, which it binds too weakly or not at all. In rev-vdW-DF2, 7 differences between them of over 0.2 eV (0.61 on average) were 25% off, and 100% had the right sign. So rev-vdW-DF2 missed our pass mark (0.2 eV and 25%, with differences under 50% off and 85% right in sign). Trends between faces are barely tested. No measured case had a halogen, a precursor or a large ligand, or was on Mo or a compound. In all 26 whole reactions that were checked against tabulated enthalpies (of metal halides, carbonyls and RuO₄), all four methods put the way from the gaseous precursor to the film too far uphill, by a mean 1.6 to 1.9 eV a molecule (47% to 57% of the mean size). Their spread doesn't show this error, and how it's shared among the steps is unknown."], "members": [{"member": "Al₃Ta(110)", "rev-vdW-DF2": -3.42, "r²SCAN+rVV10": -3.67, "optB88-vdW": -3.44, "RPBE": -1.71}, {"member": "D0₂₃-ZrAl₃(110)", "rev-vdW-DF2": -3.44, "r²SCAN+rVV10": -3.66, "optB88-vdW": -3.46, "RPBE": -1.77}], "agreement": {"margin": 0.05, "all methods but RPBE": {"on_each_member's_sign": {"agree": 2, "disagree": 0}, "on_each_pair's_order": {"agree": 0, "disagree": 0, "too_close_to_tell": 1}}, "all methods": {"on_each_member's_sign": {"agree": 2, "disagree": 0}, "on_each_pair's_order": {"agree": 0, "disagree": 0, "too_close_to_tell": 1}}, "r²SCAN+rVV10 against rev-vdW-DF2": {"on_each_member's_sign": {"agree": 2, "disagree": 0}, "on_each_pair's_order": {"agree": 0, "disagree": 0, "too_close_to_tell": 1}, "mean_difference": -0.235, "mean_absolute_difference_as_percent_of_the_mean_size": 6.9, "mean_absolute_difference_in_changes_between_members_as_percent_of_their_mean_size": null}, "optB88-vdW against rev-vdW-DF2": {"on_each_member's_sign": {"agree": 2, "disagree": 0}, "on_each_pair's_order": {"agree": 0, "disagree": 0, "too_close_to_tell": 1}, "mean_difference": -0.02, "mean_absolute_difference_as_percent_of_the_mean_size": 0.6, "mean_absolute_difference_in_changes_between_members_as_percent_of_their_mean_size": null}, "RPBE against rev-vdW-DF2": {"on_each_member's_sign": {"agree": 2, "disagree": 0}, "on_each_pair's_order": {"agree": 0, "disagree": 0, "too_close_to_tell": 1}, "mean_difference": 1.69, "mean_absolute_difference_as_percent_of_the_mean_size": 49.3, "mean_absolute_difference_in_changes_between_members_as_percent_of_their_mean_size": null}}}]}